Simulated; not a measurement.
{"formula": "AgMoTeO6", "space_group": "P-31c", "property": "orbital make-up of the electronic states", "method": {"name": "r²SCAN, with Löwdin's projections of the states", "program": "our DFT code", "known_error": "In our tests on 61 crystals, our DFT code and VASP agreed within 0.05 eV on a centre and 1 point on a share nine times in ten, but another choice of orbitals often changes a share by 10 to 60% of itself, and typically moves a centre by 0.1 eV, or by 0.3 for an early metal's d and 0.7 for a metal's p."}, "notes": ["Our DFT code projects the states on free atoms' orbitals, made orthogonal by Löwdin's method, and our own script averages over energy, so counts and shares are approximate.", "A shell's centre is the mean energy of the middle 80% of its filled states, over all its element's atoms, and its marks are the means around their 10% and 90% points. Its count includes its share of the bonds, so a formally empty shell has one too.", "What a shell has below the lowest energy that is counted, as in the 2s bands of N, O and F, is left out, so its count can be short.", "Energies are from the valence-band top, and states are counted down to −12 eV, or −17 for Te 5s. A shell may have gaps between its marks, so its centre is a mean and needn't be a level. Weight in a distant band can pull a mark far out, and the centre too.", "The shares of the highest filled and the lowest empty state are means over any states that are degenerate with them. Those within 0.3 eV can differ, since a flatter band nearby can outweigh that state.", "The rest of the states lies in shells that aren't named, such as most elements' outer s, or in no orbital, as between the atoms. Most metals' empty p shells aren't projected on, so their neighbours' counts and shares take in part of that weight.", "These states are calculated without spin–orbit coupling, which would split Te 5p.", "The remaining notes are on the crystal's structure and ground state.", "r²SCAN can choose the wrong magnetic order, or give one to a crystal that really has none."], "caution": "The crystal's structure or ground state is in some doubt; see the notes after the results.", "structure": {"cell": {"a": 5.282, "c": 10.011}, "sites": [["Ag", "2b", 0, 0, 0], ["Mo", "2c", "1/3", "2/3", 0.25], ["Te", "2d", "2/3", "1/3", 0.25], ["O", "12i", 0.0016, 0.391, 0.6415]], "relaxed_in": "r²SCAN", "starting_structure": "a calculated one from the Alexandria database"}, "values": {"filled_shells": {"Ag 4d": {"electrons_per_atom": 9.9, "centre_eV": -2.04, "lower_mark_eV": -3.7, "upper_mark_eV": -1.2}, "Mo 4d": {"electrons_per_atom": 3.5, "centre_eV": -5.13, "lower_mark_eV": -7.8, "upper_mark_eV": -0.5}, "Te 5s": {"electrons_per_atom": 0.8, "centre_eV": -10.79, "lower_mark_eV": -11.5, "upper_mark_eV": -3.1}, "Te 5p": {"electrons_per_atom": 1.2, "centre_eV": -7.37, "lower_mark_eV": -8.0, "upper_mark_eV": -4.8}, "O 2p": {"electrons_per_atom": 4.9, "centre_eV": -4.6, "lower_mark_eV": -7.5, "upper_mark_eV": -2.7}}, "shares_within_0.3_eV_of_the_valence_band_top_percent": {"Mo 4d": 56, "O 2p": 32, "Te 5s": 6, "Te 5p": 2, "Ag 4d": 1, "the rest": 4}, "shares_within_0.3_eV_of_the_conduction_band_bottom_percent": {"Mo 4d": 51, "O 2p": 31, "Te 5s": 10, "Te 5p": 1, "Ag 4d": 1, "the rest": 5}, "shares_of_the_highest_filled_state_percent": {"Mo 4d": 59, "O 2p": 32, "Te 5s": 3, "Te 5p": 2, "Ag 4d": 1, "the rest": 3}, "shares_of_the_lowest_empty_state_percent": {"Mo 4d": 49, "O 2p": 29, "Te 5s": 13, "Te 5p": 1, "Ag 4d": 1, "the rest": 6}}, "ground_state": {"method": "r²SCAN", "program": "our DFT code", "energy_above_hull_meV_per_atom": 118, "magnetic_order": "antiferromagnetic", "kind_of_order_is_decided_in_this_method": false}, "notes_on_the_results": {"notes": ["The remaining notes are on the crystal's structure and ground state.", "The magnetic order is undecided, since the states that were compared may fill their orbitals differently.", "In its magnetic order, a distortion shifts atoms by up to 0.02 Å, which is averaged out in the structure that is given.", "Without a U, the gap in r²SCAN of a compound with moments on an open d shell can be several times too narrow."]}, "run_times": {"this_property": ["Our DFT code, r²SCAN single point with density of states (36 atoms, 72 k-points, 396-point k-mesh for the density of states, spin-polarised): 96 s on 16 vCPUs (AMD EPYC)."]}}